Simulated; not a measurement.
{"material": "amorphous Si₀.₉Al₀.₁O₁.₆₇N₀.₁₉ on InP", "family": "amorphous insulators on silicon, germanium and other cubic channels", "design": {"channel": "InP", "host": "Si", "guest": "Al", "share": 0.1, "nitrogen": 0.1}, "what": "one periodic stack of amorphous Si₀.₉Al₀.₁O₁.₆₇N₀.₁₉ and InP(001), with two interfaces", "formula": "Al6In48N12O107P40Si52", "method": "A stack is periodic, with two abrupt interfaces on InP(001), and has no native oxide, interlayer, hydrogen or fixed charge. Both of the channel's faces end in In. The insulator has just enough extra anions to take the electrons of the faces' cut bonds. The insulator was melted and quenched between the faces by the learned potential PET-MAD, with every mass set to 25 u, under restraints that keep the channel whole, its back bonds free of anions, the anions apart and the film unpolarised. Then r²SCAN relaxed it for up to about eight steps at one k-point, with the channel's inner planes held, and lined up the two sides by the potentials at their atoms. The insulator's edges are medians over 6 cells of the glass alone, which PET-MAD quenched and r²SCAN relaxed. They are from PBE0 with 1/ε∞ of exact exchange, in one snapshot of PET-MAD's zero-point and 300 K vibrations. The channel's edges are HSE06's at r²SCAN's lattice, with the valence edge raised as spin–orbit coupling raises r²SCAN's. The code is our DFT code, but for the channel's lattice and spin–orbit shift and the glass's ε∞, which are VASP's.", "check_against_measurements": {"summary": "This method failed its check, against internal photoemission from one group on 12 channels and photoemission from seven groups on silicon. Between channels, a change in the insulator's conduction edge over the channel's valence edge was 0.68 eV off (root mean square), where 0.5 was allowed and predicting no change gives 0.70. A change of insulator was 0.69 eV off for electrons, against 0.64, and 0.87 for holes, against 0.92. Without silica, both were about twice as far off as predicting no change. Against internal photoemission, the conduction edges of insulators other than silica lay 0.5 eV too low on silicon, on average, and 0.5 eV too high on germanium. Barriers for holes were 0.7 eV too high on average, and Al₂O₃'s and HfO₂'s on silicon 0.9 to 2.3 eV too high. Nine of the alloy channels weren't compared, SiGe among them. The channel's gap, which the barrier for electrons subtracts, is unchecked, as are the density, the permittivity and the bonds.", "properties": {}}, "caveats": ["The potential feels no long-range field, and it sets where the ions near the interface end up, and so the interface's dipole. Melting eight pairs again in r²SCAN moved their mean barriers by up to 0.7 eV, and the standard errors leave that out.", "A stack has a gap if r²SCAN gives it over 0.3 eV at its one k-point. The others are averaged in, and the mean is unsound if they are the majority.", "By our own rule, a cell is partly crystallised if its cations' strongest Bragg peak is over half a perfect crystal's. Glassy ones have 0.15 to 0.4 of it, and some lie between.", "The hybrid's gaps of these glasses can miss those of real films by about 2 eV either way. Silica's is 9.9 eV against a measured 8.9 (Afanas'ev and Stesmans, 2000)."], "this_stack": {"electron_barrier_ev": 4.81, "hole_barrier_ev": 1.954, "r2scan_gap_at_one_k_point_ev": 0.026}, "mean_of_all_stacks": {"electron_barrier_ev": 4.374, "hole_barrier_ev": 2.39, "percent_with_a_gap": 50.0}, "partly_crystallised": false, "strongest_bragg_peak_of_the_cations": 0.157, "mean_atom_of_the_channel_faces": {"bonds_to_insulator_anions": 2.188, "bonds_to_insulator_cations": 0.188, "bonds_along_the_face": 0.125, "share_with_under_four_bonds": 0.062}, "largest_force_left_ev_angstrom": 0.092, "quench_ps": 13.8, "structure_from_learned_potential": {"lattice_angstrom": [[11.81, 0.0, 0.0], [0.0, 11.81, 0.0], [0.0, 0.0, 34.966]], "sites_fractional": [["In", 0.0106, 0.0216, 0.4323], ["In", 0.2399, 0.2406, 0.4265], ["In", 0.0503, 0.491, 0.4272], ["In", 0.2434, 0.7333, 0.4158], ["In", 0.5404, 0.025, 0.4184], ["In", 0.7444, 0.2759, 0.4177], ["In", 0.3471, 0.457, 0.4366], ["In", 0.7665, 0.7463, 0.4011], ["P", 0.1384, 0.3679, 0.3752], ["P", 0.3851, 0.1353, 0.3827], ["P", 0.1241, 0.8857, 0.3848], ["P", 0.3855, 0.6164, 0.3808], ["P", 0.6064, 0.396, 0.382], ["P", 0.881, 0.1367, 0.3806], ["P", 0.6324, 0.8822, 0.3727], ["P", 0.899, 0.5997, 0.3802], ["In", 0.0017, 0.253, 0.3368], ["In", 0.2576, 0.0047, 0.3407], ["In", 0.0055, 0.753, 0.3393], ["In", 0.2567, 0.504, 0.3367], ["In", 0.5062, 0.26, 0.3385], ["In", 0.7642, 0.0138, 0.3363], ["In", 0.4981, 0.748, 0.3376], ["In", 0.7461, 0.4914, 0.3385], ["P", 0.125, 0.125, 0.2955], ["P", 0.375, 0.375, 0.2955], ["P", 0.125, 0.625, 0.2955], ["P", 0.375, 0.875, 0.2955], ["P", 0.625, 0.125, 0.2955], ["P", 0.875, 0.375, 0.2955], ["P", 0.625, 0.625, 0.2955], ["P", 0.875, 0.875, 0.2955], ["In", 0.0, 0.0, 0.2533], ["In", 0.25, 0.25, 0.2533], ["In", 0.0, 0.5, 0.2533], ["In", 0.25, 0.75, 0.2533], ["In", 0.5, 0.0, 0.2533], ["In", 0.75, 0.25, 0.2533], ["In", 0.5, 0.5, 0.2533], ["In", 0.75, 0.75, 0.2533], ["P", 0.125, 0.375, 0.2111], ["P", 0.375, 0.125, 0.2111], ["P", 0.125, 0.875, 0.2111], ["P", 0.375, 0.625, 0.2111], ["P", 0.625, 0.375, 0.2111], ["P", 0.875, 0.125, 0.2111], ["P", 0.625, 0.875, 0.2111], ["P", 0.875, 0.625, 0.2111], ["In", 0.0, 0.25, 0.1689], ["In", 0.25, 0.0, 0.1689], ["In", 0.0, 0.75, 0.1689], ["In", 0.25, 0.5, 0.1689], ["In", 0.5, 0.25, 0.1689], ["In", 0.75, 0.0, 0.1689], ["In", 0.5, 0.75, 0.1689], ["In", 0.75, 0.5, 0.1689], ["P", 0.125, 0.125, 0.1267], ["P", 0.375, 0.375, 0.1267], ["P", 0.125, 0.625, 0.1267], ["P", 0.375, 0.875, 0.1267], ["P", 0.625, 0.125, 0.1267], ["P", 0.875, 0.375, 0.1267], ["P", 0.625, 0.625, 0.1267], ["P", 0.875, 0.875, 0.1267], ["In", 0.0117, 0.9903, 0.0849], ["In", 0.249, 0.2538, 0.0836], ["In", 0.9944, 0.5082, 0.0841], ["In", 0.2447, 0.7564, 0.0851], ["In", 0.4921, 0.0107, 0.0864], ["In", 0.7374, 0.2621, 0.0839], ["In", 0.5065, 0.4907, 0.0857], ["In", 0.7558, 0.7474, 0.0874], ["P", 0.1392, 0.3959, 0.0405], ["P", 0.3863, 0.1423, 0.0415], ["P", 0.137, 0.882, 0.0346], ["P", 0.3734, 0.6201, 0.05], ["P", 0.6105, 0.3732, 0.0361], ["P", 0.885, 0.1308, 0.0502], ["P", 0.6302, 0.8833, 0.0513], ["P", 0.8789, 0.6437, 0.0399], ["In", 0.9764, 0.2873, 0.016], ["In", 0.295, 0.0071, 0.9952], ["In", 0.0608, 0.7098, 0.9961], ["In", 0.2849, 0.512, 0.9951], ["In", 0.4654, 0.2627, 0.9807], ["In", 0.7598, 0.0031, 0.0133], ["In", 0.5062, 0.7502, 0.0183], ["In", 0.7238, 0.5298, 0.0045], ["Si", 0.8811, 0.147, 0.6892], ["O", 0.8456, 0.6043, 0.867], ["N", 0.9825, 0.2483, 0.5257], ["O", 0.7622, 0.188, 0.709], ["Si", 0.682, 0.1607, 0.9411], ["Si", 0.3486, 0.1312, 0.9065], ["O", 0.3549, 0.1285, 0.954], ["Al", 0.4403, 0.2456, 0.7301], ["Si", 0.7124, 0.4757, 0.7783], ["O", 0.4972, 0.8887, 0.5001], ["O", 0.6365, 0.5673, 0.7573], ["O", 0.3453, 0.8127, 0.6382], ["Si", 0.9306, 0.9486, 0.8704], ["N", 0.2861, 0.211, 0.7478], ["Si", 0.7341, 0.519, 0.6339], ["O", 0.6822, 0.1315, 0.9857], ["Al", 0.6254, 0.7137, 0.752], ["O", 0.051, 0.9719, 0.4973], ["O", 0.8148, 0.5595, 0.942], ["Si", 0.9136, 0.5673, 0.8272], ["O", 0.3847, 0.8334, 0.8183], ["O", 0.5523, 0.6461, 0.5123], ["O", 0.4565, 0.333, 0.6148], ["O", 0.2841, 0.5488, 0.7108], ["Si", 0.5127, 0.785, 0.8288], ["Si", 0.7656, 0.1056, 0.4829], ["O", 0.8038, 0.2126, 0.9255], ["Al", 0.5707, 0.9972, 0.8731], ["O", 0.8266, 0.5373, 0.7942], ["O", 0.7544, 0.3754, 0.465], ["O", 0.241, 0.6783, 0.9683], ["O", 0.6303, 0.9769, 0.5556], ["Si", 0.7102, 0.2335, 0.7488], ["O", 0.4219, 0.0533, 0.741], ["O", 0.8555, 0.2375, 0.5913], ["Si", 0.1207, 0.6951, 0.5635], ["O", 0.2331, 0.4169, 0.7719], ["N", 0.7441, 0.8291, 0.6734], ["Si", 0.7529, 0.9108, 0.5639], ["Al", 0.2674, 0.6286, 0.4915], ["Si", 0.3986, 0.3265, 0.8556], ["Si", 0.8116, 0.8534, 0.4701], ["O", 0.8791, 0.9461, 0.548], ["O", 0.9813, 0.4143, 0.6126], ["O", 0.1812, 0.7373, 0.6016], ["O", 0.3814, 0.5276, 0.4938], ["O", 0.293, 0.3492, 0.6642], ["O", 0.3783, 0.4041, 0.9671], ["O", 0.3764, 0.4625, 0.8553], ["O", 0.4034, 0.9916, 0.6], ["N", 0.972, 0.8667, 0.7701], ["Si", 0.0297, 0.7964, 0.8058], ["Si", 0.3288, 0.4881, 0.7504], ["Si", 0.027, 0.3259, 0.8351], ["Si", 0.3813, 0.8858, 0.4746], ["O", 0.4175, 0.4069, 0.7231], ["N", 0.7451, 0.4094, 0.8874], ["Si", 0.325, 0.7784, 0.9526], ["Si", 0.8544, 0.2561, 0.5453], ["Si", 0.3769, 0.254, 0.6428], ["Si", 0.2778, 0.0721, 0.734], ["O", 0.2272, 0.0729, 0.5529], ["O", 0.1656, 0.8009, 0.8005], ["O", 0.1377, 0.7992, 0.6703], ["Si", 0.0158, 0.7374, 0.6626], ["O", 0.4389, 0.5077, 0.5661], ["O", 0.4653, 0.8097, 0.5676], ["Si", 0.1752, 0.945, 0.8996], ["N", 0.4501, 0.1907, 0.6793], ["O", 0.2743, 0.6529, 0.8419], ["O", 0.879, 0.4154, 0.9922], ["Si", 0.9679, 0.55, 0.6082], ["O", 0.8352, 0.5842, 0.6097], ["O", 0.9104, 0.7998, 0.4959], ["O", 0.7695, 0.9191, 0.6082], ["O", 0.2287, 0.0689, 0.8971], ["Si", 0.7573, 0.5501, 0.8977], ["O", 0.6663, 0.1342, 0.4504], ["Al", 0.0237, 0.9935, 0.738], ["O", 0.3397, 0.2613, 0.8917], ["Si", 0.7455, 0.9119, 0.9293], ["O", 0.5639, 0.7577, 0.7091], ["Si", 0.6849, 0.6827, 0.5088], ["Si", 0.4405, 0.0525, 0.6931], ["O", 0.6373, 0.6164, 0.9039], ["O", 0.9929, 0.3457, 0.452], ["O", 0.8654, 0.8792, 0.4285], ["O", 0.9468, 0.267, 0.8665], ["O", 0.0343, 0.5664, 0.9639], ["O", 0.8265, 0.8888, 0.8935], ["O", 0.5764, 0.242, 0.9352], ["Si", 0.4422, 0.8618, 0.6102], ["O", 0.5918, 0.6459, 0.9773], ["O", 0.6474, 0.4315, 0.817], ["O", 0.4255, 0.8998, 0.4312], ["O", 0.7161, 0.7504, 0.4655], ["O", 0.9718, 0.1228, 0.7227], ["Si", 0.8396, 0.9126, 0.6486], ["O", 0.218, 0.8559, 0.8687], ["O", 0.67, 0.0307, 0.9175], ["O", 0.8749, 0.0521, 0.8456], ["Si", 0.2773, 0.0523, 0.5955], ["O", 0.9477, 0.3892, 0.923], ["O", 0.0243, 0.5994, 0.5695], ["Si", 0.2633, 0.7869, 0.8316], ["O", 0.5746, 0.2374, 0.7513], ["O", 0.1914, 0.9618, 0.6167], ["Si", 0.9064, 0.8092, 0.7331], ["Si", 0.5755, 0.702, 0.9338], ["Si", 0.7893, 0.7022, 0.6917], ["O", 0.9945, 0.6649, 0.8118], ["O", 0.3495, 0.2776, 0.8162], ["O", 0.5825, 0.4299, 0.5114], ["Si", 0.5614, 0.8645, 0.5402], ["O", 0.4361, 0.7248, 0.9298], ["O", 0.9462, 0.8293, 0.6363], ["N", 0.1942, 0.5793, 0.4472], ["O", 0.5557, 0.8532, 0.866], ["N", 0.9338, 0.7017, 0.7011], ["Si", 0.4861, 0.4691, 0.6095], ["O", 0.3169, 0.7615, 0.4735], ["Si", 0.6594, 0.3474, 0.8525], ["N", 0.12, 0.2589, 0.8119], ["Si", 0.2382, 0.2831, 0.7864], ["Al", 0.1801, 0.0536, 0.5061], ["O", 0.6457, 0.8197, 0.9361], ["O", 0.8496, 0.0464, 0.6587], ["Si", 0.9288, 0.4853, 0.9551], ["O", 0.7748, 0.7445, 0.74], ["O", 0.066, 0.8121, 0.5479], ["Si", 0.2113, 0.834, 0.6326], ["O", 0.7874, 0.3769, 0.54], ["O", 0.7355, 0.5879, 0.676], ["O", 0.4494, 0.0621, 0.8877], ["N", 0.124, 0.1555, 0.4647], ["O", 0.296, 0.1725, 0.6172], ["O", 0.8918, 0.1402, 0.4641], ["O", 0.7579, 0.5686, 0.5061], ["O", 0.7551, 0.9683, 0.4854], ["O", 0.4941, 0.6516, 0.8414], ["O", 0.3885, 0.8519, 0.9867], ["Si", 0.8538, 0.3132, 0.8979], ["O", 0.2355, 0.8828, 0.9388], ["O", 0.9948, 0.4578, 0.8357], ["Si", 0.4902, 0.5251, 0.5238], ["O", 0.2101, 0.6439, 0.5346], ["O", 0.3019, 0.0248, 0.6889], ["O", 0.7806, 0.3919, 0.6429], ["N", 0.6145, 0.5182, 0.6113], ["O", 0.7409, 0.2359, 0.8496], ["O", 0.0334, 0.6152, 0.6424], ["O", 0.1676, 0.0067, 0.7488], ["O", 0.2931, 0.9826, 0.4851], ["O", 0.5915, 0.789, 0.7923], ["O", 0.7624, 0.1654, 0.5238], ["O", 0.5561, 0.8277, 0.6323], ["O", 0.5331, 0.3067, 0.8615], ["O", 0.7695, 0.1515, 0.7825], ["O", 0.7544, 0.3641, 0.7558], ["O", 0.8226, 0.9244, 0.9665], ["Si", 0.5997, 0.8456, 0.6759], ["Si", 0.8877, 0.3205, 0.6269], ["Si", 0.3845, 0.577, 0.8304], ["O", 0.3895, 0.5608, 0.7836], ["Si", 0.349, 0.4628, 0.6808], ["Si", 0.7212, 0.4328, 0.5046], ["O", 0.9334, 0.2466, 0.6622], ["O", 0.6512, 0.0418, 0.8357], ["O", 0.5465, 0.9717, 0.6841], ["O", 0.0384, 0.97, 0.9008], ["Si", 0.7605, 0.1144, 0.8266], ["N", 0.693, 0.7914, 0.54], ["Si", 0.0023, 0.237, 0.4798], ["O", 0.9316, 0.9164, 0.7054], ["O", 0.9878, 0.8539, 0.845], ["O", 0.4127, 0.5257, 0.6465], ["Si", 0.9794, 0.8851, 0.5243]]}, "structure_after_r2scan": {"lattice_angstrom": [[11.81, 0.0, 0.0], [0.0, 11.81, 0.0], [0.0, 0.0, 34.966]], "sites_fractional": [["In", 0.9861, 0.0085, 0.4316], ["In", 0.2202, 0.2278, 0.4293], ["In", 0.0249, 0.48, 0.4259], ["In", 0.2285, 0.7218, 0.4138], ["In", 0.5234, 0.0214, 0.4186], ["In", 0.7514, 0.2811, 0.4213], ["In", 0.3141, 0.4486, 0.4418], ["In", 0.7506, 0.7418, 0.4017], ["P", 0.1267, 0.3595, 0.3765], ["P", 0.3714, 0.1349, 0.3831], ["P", 0.1138, 0.8808, 0.3846], ["P", 0.381, 0.6059, 0.3829], ["P", 0.6101, 0.3917, 0.3815], ["P", 0.8713, 0.1307, 0.3802], ["P", 0.6189, 0.8793, 0.3731], ["P", 0.8874, 0.6001, 0.3801], ["In", 0.9947, 0.2453, 0.3367], ["In", 0.2519, 0.0002, 0.3413], ["In", 0.9998, 0.7495, 0.3392], ["In", 0.2507, 0.4961, 0.3383], ["In", 0.5016, 0.2571, 0.3396], ["In", 0.7558, 0.0061, 0.3367], ["In", 0.4892, 0.7402, 0.3382], ["In", 0.7429, 0.4895, 0.3373], ["P", 0.125, 0.125, 0.2955], ["P", 0.375, 0.375, 0.2955], ["P", 0.125, 0.625, 0.2955], ["P", 0.375, 0.875, 0.2955], ["P", 0.625, 0.125, 0.2955], ["P", 0.875, 0.375, 0.2955], ["P", 0.625, 0.625, 0.2955], ["P", 0.875, 0.875, 0.2955], ["In", 0.0, 0.0, 0.2533], ["In", 0.25, 0.25, 0.2533], ["In", 0.0, 0.5, 0.2533], ["In", 0.25, 0.75, 0.2533], ["In", 0.5, 0.0, 0.2533], ["In", 0.75, 0.25, 0.2533], ["In", 0.5, 0.5, 0.2533], ["In", 0.75, 0.75, 0.2533], ["P", 0.125, 0.375, 0.2111], ["P", 0.375, 0.125, 0.2111], ["P", 0.125, 0.875, 0.2111], ["P", 0.375, 0.625, 0.2111], ["P", 0.625, 0.375, 0.2111], ["P", 0.875, 0.125, 0.2111], ["P", 0.625, 0.875, 0.2111], ["P", 0.875, 0.625, 0.2111], ["In", 0.0, 0.25, 0.1689], ["In", 0.25, 0.0, 0.1689], ["In", 0.0, 0.75, 0.1689], ["In", 0.25, 0.5, 0.1689], ["In", 0.5, 0.25, 0.1689], ["In", 0.75, 0.0, 0.1689], ["In", 0.5, 0.75, 0.1689], ["In", 0.75, 0.5, 0.1689], ["P", 0.125, 0.125, 0.1267], ["P", 0.375, 0.375, 0.1267], ["P", 0.125, 0.625, 0.1267], ["P", 0.375, 0.875, 0.1267], ["P", 0.625, 0.125, 0.1267], ["P", 0.875, 0.375, 0.1267], ["P", 0.625, 0.625, 0.1267], ["P", 0.875, 0.875, 0.1267], ["In", 0.0076, 0.9928, 0.0842], ["In", 0.248, 0.2532, 0.084], ["In", 0.9917, 0.5092, 0.084], ["In", 0.2409, 0.7585, 0.0845], ["In", 0.4927, 0.0093, 0.0867], ["In", 0.736, 0.2627, 0.0835], ["In", 0.5062, 0.4916, 0.0855], ["In", 0.754, 0.7487, 0.0867], ["P", 0.134, 0.394, 0.0407], ["P", 0.3821, 0.1376, 0.0419], ["P", 0.1241, 0.875, 0.0334], ["P", 0.3708, 0.621, 0.0504], ["P", 0.6037, 0.3677, 0.0359], ["P", 0.8784, 0.1289, 0.0473], ["P", 0.6235, 0.8791, 0.0496], ["P", 0.8721, 0.639, 0.0385], ["In", 0.9722, 0.287, 0.0142], ["In", 0.2811, 0.9992, 0.999], ["In", 0.046, 0.6987, 0.9926], ["In", 0.2827, 0.505, 0.9978], ["In", 0.45, 0.2482, 0.9803], ["In", 0.7481, 0.004, 0.0112], ["In", 0.4949, 0.7524, 0.0148], ["In", 0.7128, 0.5252, 0.0038], ["Si", 0.8459, 0.1242, 0.6889], ["O", 0.8144, 0.5813, 0.8651], ["N", 0.9414, 0.2586, 0.5225], ["O", 0.7276, 0.1672, 0.7085], ["Si", 0.6518, 0.1432, 0.9392], ["Si", 0.3169, 0.1141, 0.9084], ["O", 0.331, 0.1162, 0.9556], ["Al", 0.4043, 0.2252, 0.7309], ["Si", 0.676, 0.4546, 0.7776], ["O", 0.4606, 0.8914, 0.5018], ["O", 0.5955, 0.5441, 0.7572], ["O", 0.3071, 0.7912, 0.6382], ["Si", 0.8992, 0.9267, 0.8685], ["N", 0.2508, 0.1865, 0.7484], ["Si", 0.7026, 0.493, 0.6358], ["O", 0.6457, 0.1159, 0.9842], ["Al", 0.5898, 0.6911, 0.7527], ["O", 0.0203, 0.9615, 0.5029], ["O", 0.7869, 0.5425, 0.9403], ["Si", 0.8791, 0.5435, 0.825], ["O", 0.3543, 0.8077, 0.814], ["O", 0.5145, 0.6434, 0.5134], ["O", 0.4128, 0.3157, 0.6143], ["O", 0.2456, 0.5295, 0.7123], ["Si", 0.4795, 0.7618, 0.8286], ["Si", 0.7317, 0.0986, 0.4819], ["O", 0.7762, 0.1945, 0.9263], ["Al", 0.5338, 0.9769, 0.8722], ["O", 0.7902, 0.519, 0.792], ["O", 0.714, 0.3765, 0.4682], ["O", 0.2228, 0.6637, 0.9719], ["O", 0.59, 0.9738, 0.5593], ["Si", 0.6752, 0.2128, 0.7483], ["O", 0.3847, 0.0328, 0.7405], ["O", 0.8237, 0.22, 0.5895], ["Si", 0.068, 0.6906, 0.5637], ["O", 0.1919, 0.3913, 0.7716], ["N", 0.7055, 0.8033, 0.673], ["Si", 0.7129, 0.9071, 0.5652], ["Al", 0.2289, 0.632, 0.4914], ["Si", 0.3617, 0.3089, 0.856], ["Si", 0.7776, 0.8487, 0.4718], ["O", 0.8319, 0.9568, 0.5472], ["O", 0.9486, 0.3925, 0.6122], ["O", 0.1465, 0.7178, 0.5998], ["O", 0.3386, 0.5285, 0.499], ["O", 0.2553, 0.3337, 0.6653], ["O", 0.369, 0.3943, 0.9683], ["O", 0.3341, 0.444, 0.8566], ["O", 0.3668, 0.9771, 0.6042], ["N", 0.9379, 0.8407, 0.7689], ["Si", 0.9974, 0.771, 0.8046], ["Si", 0.287, 0.468, 0.7522], ["Si", 0.9916, 0.2997, 0.8346], ["Si", 0.3518, 0.8842, 0.4733], ["O", 0.3783, 0.3866, 0.7252], ["N", 0.7125, 0.3883, 0.8874], ["Si", 0.3, 0.7634, 0.9517], ["Si", 0.815, 0.2516, 0.5444], ["Si", 0.3356, 0.237, 0.6436], ["Si", 0.2402, 0.0473, 0.7333], ["O", 0.1974, 0.0554, 0.554], ["O", 0.1331, 0.7739, 0.7985], ["O", 0.1015, 0.776, 0.67], ["Si", 0.9802, 0.7126, 0.6628], ["O", 0.4025, 0.5047, 0.5699], ["O", 0.4266, 0.8019, 0.5678], ["Si", 0.1445, 0.9276, 0.8982], ["N", 0.4109, 0.1724, 0.6797], ["O", 0.2407, 0.643, 0.8462], ["O", 0.8687, 0.4117, 0.9915], ["Si", 0.9343, 0.5285, 0.6084], ["O", 0.8007, 0.5601, 0.6117], ["O", 0.8725, 0.7987, 0.4997], ["O", 0.7371, 0.8952, 0.6089], ["O", 0.1944, 0.0526, 0.9033], ["Si", 0.727, 0.5301, 0.8965], ["O", 0.6437, 0.136, 0.4476], ["Al", 0.9856, 0.9666, 0.737], ["O", 0.3049, 0.2425, 0.8921], ["Si", 0.7163, 0.8976, 0.9279], ["O", 0.5255, 0.7385, 0.7106], ["Si", 0.6474, 0.6809, 0.5095], ["Si", 0.404, 0.0323, 0.6927], ["O", 0.6092, 0.5994, 0.9026], ["O", 0.9425, 0.3263, 0.4454], ["O", 0.8427, 0.8737, 0.4316], ["O", 0.9112, 0.244, 0.8665], ["O", 0.0094, 0.5626, 0.9573], ["O", 0.7956, 0.8682, 0.8922], ["O", 0.5482, 0.2259, 0.932], ["Si", 0.4042, 0.845, 0.6115], ["O", 0.5731, 0.634, 0.9767], ["O", 0.6169, 0.4076, 0.8167], ["O", 0.4046, 0.8991, 0.4311], ["O", 0.6853, 0.7433, 0.466], ["O", 0.9361, 0.097, 0.7221], ["Si", 0.8047, 0.8888, 0.6499], ["O", 0.1923, 0.8625, 0.862], ["O", 0.6392, 0.0144, 0.9157], ["O", 0.8406, 0.0298, 0.8439], ["Si", 0.2398, 0.0341, 0.5974], ["O", 0.9189, 0.3742, 0.9213], ["O", 0.9859, 0.5817, 0.5695], ["Si", 0.2316, 0.7727, 0.8297], ["O", 0.5393, 0.2146, 0.7506], ["O", 0.1532, 0.9414, 0.617], ["Si", 0.8685, 0.7832, 0.733], ["Si", 0.5501, 0.685, 0.9329], ["Si", 0.7521, 0.6774, 0.6917], ["O", 0.9631, 0.6394, 0.8104], ["O", 0.3142, 0.2593, 0.8162], ["O", 0.5423, 0.4284, 0.5147], ["Si", 0.5227, 0.8631, 0.5417], ["O", 0.4105, 0.7043, 0.9302], ["O", 0.9092, 0.8034, 0.637], ["N", 0.1675, 0.5726, 0.4461], ["O", 0.5151, 0.8327, 0.8661], ["N", 0.8962, 0.6764, 0.7007], ["Si", 0.4463, 0.4505, 0.6113], ["O", 0.2915, 0.7578, 0.4718], ["Si", 0.6252, 0.3255, 0.8529], ["N", 0.0846, 0.2293, 0.8124], ["Si", 0.2015, 0.2595, 0.7874], ["Al", 0.1487, 0.0416, 0.5071], ["O", 0.6173, 0.8049, 0.935], ["O", 0.8127, 0.0241, 0.6586], ["Si", 0.9072, 0.4758, 0.9519], ["O", 0.7381, 0.7195, 0.7397], ["O", 0.997, 0.8076, 0.5596], ["Si", 0.1733, 0.8123, 0.6322], ["O", 0.7461, 0.3719, 0.5433], ["O", 0.6949, 0.5629, 0.6769], ["O", 0.4141, 0.0432, 0.8881], ["N", 0.0909, 0.1474, 0.4661], ["O", 0.2528, 0.1555, 0.6191], ["O", 0.8621, 0.1247, 0.4651], ["O", 0.7198, 0.5662, 0.5099], ["O", 0.7109, 0.9626, 0.4834], ["O", 0.4591, 0.6289, 0.8416], ["O", 0.3664, 0.845, 0.9832], ["Si", 0.8232, 0.2956, 0.8984], ["O", 0.2022, 0.8487, 0.9339], ["O", 0.9558, 0.4303, 0.8325], ["Si", 0.4514, 0.5249, 0.5269], ["O", 0.1422, 0.6668, 0.527], ["O", 0.2662, 0.0031, 0.6881], ["O", 0.7488, 0.3659, 0.6434], ["N", 0.5813, 0.4856, 0.6131], ["O", 0.7019, 0.2109, 0.8504], ["O", 0.0019, 0.5912, 0.6425], ["O", 0.1302, 0.9824, 0.7475], ["O", 0.2582, 0.9787, 0.4818], ["O", 0.5656, 0.7651, 0.7939], ["O", 0.7263, 0.1619, 0.5221], ["O", 0.517, 0.8053, 0.6332], ["O", 0.4962, 0.2915, 0.8608], ["O", 0.7336, 0.1331, 0.7824], ["O", 0.7171, 0.3442, 0.7541], ["O", 0.7948, 0.9159, 0.9643], ["Si", 0.5616, 0.8237, 0.6767], ["Si", 0.8571, 0.2971, 0.6264], ["Si", 0.3441, 0.5603, 0.8326], ["O", 0.3421, 0.5427, 0.7858], ["Si", 0.314, 0.4442, 0.6834], ["Si", 0.6812, 0.4317, 0.5079], ["O", 0.9014, 0.2214, 0.6613], ["O", 0.6158, 0.0173, 0.8346], ["O", 0.5101, 0.9518, 0.6841], ["O", 0.007, 0.9492, 0.8986], ["Si", 0.7243, 0.0921, 0.8262], ["N", 0.6539, 0.791, 0.54], ["Si", 0.9662, 0.2257, 0.4776], ["O", 0.8888, 0.8912, 0.7048], ["O", 0.9557, 0.8298, 0.8436], ["O", 0.3827, 0.5067, 0.6498], ["Si", 0.9365, 0.8852, 0.5291]]}, "definitions": "The barrier for holes is the channel's valence edge less the insulator's, and that for electrons is the insulator's conduction edge less the channel's. By our own rule, the glass's valence edge passes over one filled level for every 20 anions, which in oxides usually puts it 0.2 to 0.7 eV under the highest, and with nitrogen can put it further. Its conduction edge passes over up to as many empty levels that are spread over fewer than ten atoms.", "run_times": ["r²SCAN and HSE06 on the channel's crystal in our DFT code (8 atoms): 28 s on 16 vCPUs (AMD EPYC).", "melt, quench and vibrations of the glass with PET-MAD, 6 runs (117 atoms): 2,857 to 3,039 s each on 4 vCPUs (AMD EPYC).", "r²SCAN relaxation of the glass in our DFT code, 6 runs (117 atoms): 100 to 266 s each on 16 vCPUs (AMD EPYC, Intel Xeon).", "levels of the glass in our DFT code, once with HSE06 and twice with dielectric-dependent PBE0, 6 runs (117 atoms): 205 to 927 s each on 16 vCPUs (AMD EPYC, Intel Xeon).", "melt and quench of the insulator on the channel with PET-MAD, 10 runs (265 atoms): 880 to 2,311 s each on 16 vCPUs (AMD EPYC, Intel Xeon).", "r²SCAN relaxation of the stack in our DFT code, 10 runs (265 atoms): 203 to 427 s each on 16 vCPUs (AMD EPYC, Intel Xeon)."]}